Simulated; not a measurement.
{"formula": "BaGe2As2", "space_group": "P4_2mc", "property": "refractive index and optical absorption", "method": {"name": "r²SCAN+rVV10 by independent particles, moved to HSE06's gap, without excitons, local fields, phonons or spin–orbit coupling", "program": "dft", "known_error": "In our tests on 54 crystals with direct gaps over 1.2 eV, it missed the refractive index measured below the gap by 3% on average, while Abbe numbers were about a quarter too high, and absorption near the edge was often only half the measured."}, "caution": "The crystal's structure or ground state is in some doubt; see the notes after the results.", "values": {"refractive_index_at_long_wavelengths": 3.49, "electronic_permittivity": 12.2, "refractive_index_at_589_nm": 4.64, "refractive_index_at_589_nm_by_polarisation": {"across c": 4.82, "along c": 4.28}, "birefringence_at_long_wavelengths": 0.308, "birefringence_at_589_nm": 0.541, "abbe_number": null, "onset_of_direct_absorption_at_1_per_μm_eV": 1.57, "onset_above_band_gap_eV": 0.87, "onset_of_direct_absorption_at_10_per_μm_eV": 1.79, "direct_absorption_at_589_nm_per_μm": 17, "efficiency_of_an_ideal_solar_cell_0.5_μm_thick_by_direct_absorption_percent": 11.2}, "structure": {"cell": {"a": 7.815, "c": 8.663}, "sites": [["Ba", "2a", 0, 0, 0], ["Ba", "2c", 0, 0.5, 0.023], ["Ge", "4e", 0.1633, 0.5, 0.6076], ["Ge", "4e", 0.3346, 0.5, 0.3673], ["As", "8f", 0.2307, 0.2457, 0.7555]], "relaxed_in": "r²SCAN+rVV10", "starting_structure": "a measured one from the Crystallography Open Database"}, "ground_state": {"method": "r²SCAN+rVV10", "program": "dft", "energy_above_hull_meV_per_atom": 0, "magnetic_order": "none"}, "notes_on_the_results": {"notes": ["Every transition is moved up by 0.32 eV, which makes the least direct gap 0.89 eV, as in HSE06. The band gap in HSE06 is 0.70 eV, and without phonons nothing is absorbed between the two.", "The transition across r²SCAN+rVV10's least direct gap, at Γ, is forbidden or nearly so: its Kane energy 2|p|²/m is under 0.01 eV. The first transition at that point whose mean Kane energy is 1 eV or more lies 0.87 eV higher.", "Direct absorption that is under 1 per μm, but can still matter in a thick piece, begins at the least direct gap of 0.89 eV.", "The polarisations' onsets lie close together: their spread, from where one reaches 1 per μm to where all do, is 0.06 eV.", "Up to 8 eV, the mean ε₂, smoothed, has peaks of 12 at 2.3 eV and 15 at 4.0 eV.", "Light of 589 nm lies above the direct gap, so the index there is the real part of a complex one, which we haven't tested and which can change fast with the wavelength. The mean index doesn't rise from 656 nm to 486, where it is 4.33 and 3.93, so it has no Abbe number.", "Sunlight (AM1.5G) offers 60.7 mA/cm² above the band gap of 0.70 eV, of which a film 500 nm thick on a mirror, with no reflection at its front, absorbs 30.1 by direct transitions. With only the radiative loss of a perfect absorber with that gap, a film's efficiency would be 11.2%.", "The onsets share the error of HSE06's gap. In our tests on 27 semiconductors to which it gave under 1 eV, HSE06 missed the measured gap by 0.2 eV on average.", "The remaining notes are on the crystal's structure and ground state.", "In r²SCAN+rVV10, a gap as narrow as this crystal's is often half the real one, or less."]}, "run_times": {"this_property": ["HSE06 single point with band energies (20 atoms, 32 k-points, bands at 1 k-point): 42 s on 32 vCPUs (AMD EPYC).", "r²SCAN+rVV10 single point with independent-particle optics, 2 runs (20 atoms, 64 k-points): 91 s (1 k-point for the optics, 51 empty bands) and 26 min (115 empty bands) on 4 vCPUs (AMD EPYC).", "Together these used 2.2 vCPU-hours."]}}